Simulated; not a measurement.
{"film": "amorphous In–Ta oxide (In:Ta = 5:1)", "defect": "an oxygen vacancy", "series": "Oxygen vacancies in amorphous In–Ta oxide (In:Ta = 5:1), from site to site", "method": "Plane-wave PAW DFT in our DFT code, at the one k-point (¼, ¼, ¼) and at the film's own fixed lattice. r²SCAN found the structures, with the middle of a smooth cutoff at 330 eV in the searches and then at 540 eV. HSE06, DD-PBE0 and HISS are single points at those structures, at 510 eV. DD-PBE0 has 1/ε∞ = 0.243 of exact exchange, by the film's calculated ε∞, and HISS is a double range-separated hybrid. An even number of electrons was relaxed without spin, and then tested for a lower magnetic state in r²SCAN, but in the hybrids' single points only at saddles with a narrow gap, and where Ta has about a fifth or more of r²SCAN's highest filled level. \"HSE06, relaxed\" is no single point, but has each structure converged again in HSE06. At each charge DFT relaxed starting structures about the site, and for a full shell that stayed there a learned potential proposed more. The lowest form at the site was taken, which needn't be the lowest in the cell. Where hops were searched, it then settled, step by step, into any lower minimum that it reaches with its electrons kept, either over less than 0.2 eV or, if that minimum is no hop away, by a way no higher than its lowest hop. Values are for the settled form unless they say otherwise. No search was made for single electrons on one or two Ta ions, which r²SCAN may not hold. A vacancy lies at that O site of the perfect film which is left over when all O are matched to those by the least movement, so it can move while trapped electrons stay on some of the same metals. An ionised one often settles at another site, and its main level then includes that move. Annealing, which wasn't done, would let an ionised one find lower sites and the glass close up further about it, and so raise its levels. Where no other start held two electrons, some moved metals or an O by 1 to 3 Å to make room for them, and how fast such a form arises is unknown. A formation energy has the Fermi level at the conduction edge, counts O from ½O₂ and H from ½H₂ at rest, and has Kumagai and Oba's correction for a charge's images. A level (q/q′) is the Fermi level at which those charges tie. Levels are counted from the same method's conduction edge in the perfect cell, with its atoms at rest, so a negative one is in the gap and a positive one in the band. That edge is at Γ, from a 2×2×2 mesh. Electrons that spread over more than a quarter of the atoms are the band's, and give no value. Atoms' shares and charges, lengths and harmonic wavenumbers are r²SCAN's. A free energy adds the ideal gas and three modes for each atom that comes or goes, and no other change in the film's vibrations or edges. To see whether the glass itself had relaxed, each full shell's form was undone, with any missing O put back in the best of up to 25 holes. A form one hop away wasn't, and may include such a gain. It's the end of one of the lowest few hops, and others may end lower. A metal counts as bonded to O and to H within 2.65 and 2.45 Å for In and 2.6 and 2.3 Å for Ta. A bond to O is broken or made if it passes that by 0.15 Å on both sides. Coordinates are in Å from the O, the vacant site, the H or the middle of two H.", "film's_making": "The film is modelled by 6 cubic and periodic cells of 160 atoms, with no surface and no hydrogen of their own. They're fully oxidised (In at +3, Ta at +5), so no cation dopes them, and they have no carriers. A learned potential cooled each from a melt, at 30 K/ps from 1,900 to 700 K, at no pressure. Its cations began mixed at random, and cells so small can't show whether they would separate. r²SCAN relaxed the cells to zero pressure, though a cube keeps a shear stress, mostly of 1 to 2 GPa, and aged them: it put a vacancy (neutral, and +2) or a proton at each O, or a hydride beside each metal atom, relaxed, undid that and relaxed again, and kept forms that were over 0.04 eV lower with no O–O or metal–metal bond. A wider search can still find lower ones. A sputtered or ALD film isn't made so, and its structure may differ.", "known_errors": "A random sample of defects was repeated, across some tens of amorphous oxides of In or Sn with various other cations. At the same structures, 34 r²SCAN levels differed in VASP by 0.03 eV, and 70 formation energies by 0.05 (root mean squares; 2 and 4% of the gap). From each method's conduction edge, 136 levels lay on average 0.53 eV higher in r²SCAN than in the RPA with G₀W₀'s edge, and 0.38 higher in HSE06 (20 and 14% of G₀W₀'s gap). DD-PBE0's and HISS's differed from the RPA's by 2 and 4% of it (root mean squares), though their gaps are 19 and 23% wider. None of those was a one-electron level, or that of a hydroxyl's own search. The following tests are of the same methods in amorphous In–Ga–Zn oxides, and not in this film. At 34 sites r²SCAN's search was repeated with twice the effort and another seed. Of their 60 forms, 49 kept their energy within 0.05 eV. Seven came out lower, by up to 0.4 eV (about 30% of r²SCAN's gap), and four higher, by up to 0.75. Forms in five compositions were relaxed again in cells eight times as large, in r²SCAN at the lower cutoff and with no new search. Some bare vacancies then gave their electrons to the band, and fell by 0.4 to 1.5 eV (30% of r²SCAN's gap or more), so the small cell can hold forms that a film wouldn't. They were all three neutral ones whose filled level lay within 0.3 eV of the conduction edge, three of 13 from there to 0.7, and seven of nine at +1 within 0.6, but none of 13 deeper forms. With electrons kept at the defect, 39 levels moved by 0.05 eV (root mean square; 4% of that gap), and 81 formation energies by 0.06, but 20 others, in which more than five atoms move over 0.5 Å, by 0.18 (15%). Where the ionised vacancy barely stays at its site, how far it settles depends on the search. ", "lab_check": "Nothing that this method gives for defects in this film has been checked against measurements. Against six measured amorphous oxides with Sn or Mg, HSE06's gaps were on average 31% too narrow, and HISS's and DD-PBE0's 12 and 15% off (root mean squares). What follows is of the same method in oxides of In, Ga and Zn alone. We found no measured thermodynamic level or formation energy of this defect in an amorphous film, so those and their trends with composition are unchecked. In crystalline ZnO, each method makes the vacancy deep, with no stable +1 charge, as is observed. Its filled level's depth there was 32% (1.0 eV) less than its absorption peak's energy in HSE06, which misses our bar of 0.8 eV, and 9 to 11% less in DD-PBE0 and HISS. With no bar set, 53 neutral vacancies' filled levels in amorphous InGaZnO₄ were compared with the mean optical depths of states in two sorts of transistor, which were put down to vacancies only by comparison with DFT. On average HSE06's were 17 and 31% too shallow, DD-PBE0's 36 and 13% too deep, and HISS's within 15%. HSE06's gap of amorphous InGaZnO₄ is 21% under measured ones, and DD-PBE0's and HISS's are 8 to 9% over.", "cell": {"atoms": "In50 Ta10 O100", "side_Å": 12.75, "film's_density_g/cm³": 7.25}, "site": "cell 3, site 96 (In2Ta2), an O that was chosen at random, apart from its cell's others", "that_O_in_the_perfect_film": {"its_metals_(and_how_many_O_each_has)": "Ta at 1.98 Å (6 O), In at 2.05 Å (7 O), Ta at 2.32 Å (6 O), In at 2.40 Å (6 O)", "Bader_charge_e": -1.3, "electron's_potential_energy_over_the_mean_at_O_eV": -0.11, "atoms_within_3.5_Å_xyz": "O 0.00 0.00 0.00; Ta 0.48 1.33 -1.39; In -1.00 0.52 1.71; Ta -0.53 -2.24 0.30; O 2.13 0.20 -1.09; In 2.18 -0.25 0.99; O -0.45 -2.02 -1.65; O 1.49 -2.23 0.19; O -2.28 -1.26 0.76; O -1.13 0.78 -2.43; O -2.13 1.76 0.39; O -0.16 -1.76 2.18; O 1.22 0.97 2.40; O 1.27 2.59 -0.21; In 1.74 -1.64 -2.13"}, "cell's_gap_eV": {"r²SCAN": 1.5, "HSE06": 2.47, "DD-PBE0": 3.11, "HISS": 3.39, "HSE06, relaxed": 2.59}, "calculated_static_permittivity_in_the_correction": 18.8, "charges": [{"charge": "+2", "starting_structures": "22, of which 22 went to another place or bonding", "has_settled_at_another_O_site": {"its_metals_(and_how_many_O_each_has)": "Ta at 2.03 Å (6 O), In at 2.12 Å (6 O), In at 2.15 Å (6 O)", "Bader_charge_e": -1.24, "electron's_potential_energy_over_the_mean_at_O_eV": 0.2}, "from_the_chosen_site_Å": 2.4, "film's_change": {"furthest_move": "O by 1.83 Å", "move_over_0.5_Å": "3 O", "bonds_made": "2 In–O and 1 Ta–O"}, "atoms_within_3.5_Å_xyz": "O -1.64 -0.17 0.80; O 1.31 -0.92 -1.02; In -0.57 -1.83 -1.00; In 0.08 -0.51 2.16; O -0.72 1.32 -1.64; Ta -2.02 1.41 -0.27; O -0.88 2.40 0.93; In 1.54 0.95 -2.04; O -0.60 -2.43 1.26; O 1.98 0.40 2.14; O 2.06 2.37 -0.46; O -1.57 -1.17 -2.72; In 3.31 -0.24 0.67", "formation_energy_eV": {"r²SCAN": 1.64, "HSE06": 1.84, "DD-PBE0": 2.44, "HISS": 2.99, "HSE06, relaxed": 2.0}, "of_which_the_images'_correction_in_r²SCAN_eV": 0.28}, {"charge": "+1", "starting_structures": "3, of which 3 gave electrons to the conduction band", "no_form": "r²SCAN found none here, and the hybrids weren't tried."}, {"charge": "0", "starting_structures": "34, of which 13 gave electrons to the conduction band", "trapped_electrons": {"of_the_highest_filled_level": "In with 4 O has 26% (and gains 0.84 e), In with 5 O has 9% (and gains 0.25 e)", "closest_of_those_metals": "In–In at 2.86 Å, against 3.35 in the perfect film"}, "film's_change": {"furthest_move": "O by 0.85 Å", "move_over_0.5_Å": "4 O and 1 Ta", "bonds_broken": "2 In–O"}, "atoms_within_3.5_Å_xyz": "O 1.28 0.27 -0.98; In -0.84 0.41 1.36; In 1.96 -0.10 1.11; O -0.52 -1.89 -1.52; Ta -0.59 -2.47 0.39; Ta 0.56 1.81 -1.78; O 1.43 -2.19 0.16; O -1.05 0.85 -2.40; O -2.16 1.69 0.29; O -2.27 -1.43 0.80; O 1.38 2.67 -0.26; In 1.63 -1.56 -2.03; O -0.60 2.44 2.04; O -0.13 -2.46 2.26; O 1.79 1.31 2.68", "trapped_electrons'_Kohn–Sham_level_eV": {"r²SCAN": -0.24, "HSE06": -0.69, "DD-PBE0": -1.3, "HISS": -1.14, "HSE06, relaxed": -0.84}, "formation_energy_eV": {"r²SCAN": 3.17, "HSE06": 3.02, "DD-PBE0": 3.03, "HISS": 3.57, "HSE06, relaxed": 3.03}}], "level_(+2/0)_from_the_conduction_edge_eV": {"r²SCAN": 0.77, "HSE06": 0.59, "DD-PBE0": 0.3, "HISS": 0.29, "HSE06, relaxed": 0.52}, "stable_charge_at_the_conduction_edge,_before_any_hop": {"r²SCAN": "+2", "HSE06": "+2", "DD-PBE0": "+2", "HISS": "+2", "HSE06, relaxed": "+2"}, "those_methods_agree_on_it": true, "notes": ["At charge 0, in r²SCAN, the highest filled level lies over the conduction edge or within 0.3 eV of it, so in a larger cell the band may take its electrons.", "At charge 0, r²SCAN's search found a way under 0.2 eV high on which it gives electrons to the conduction band."], "note_on_the_runs": "A run of rough relaxations has up to four, with the time of all and the steps of the longest.", "run_times": ["rough r²SCAN relaxations of a search, in our DFT code, 27 runs (159 to 160 atoms): 81 to 1,573 s each on 4 vCPUs (AMD EPYC, AMD EPYC 9755, Intel Xeon).", "relaxations with a learned potential, and not DFT (159 atoms): 8 s on one shared H100.", "r²SCAN relaxation and single point, in our DFT code, 4 runs (159 to 160 atoms): 291 to 327 s each on 8 vCPUs (AMD EPYC).", "single points in HSE06, DD-PBE0, HISS, with the search for lower states, in our DFT code, 3 runs (159 to 160 atoms): 44 to 64 s each on one H100.", "HSE06 relaxation and single point, in our DFT code, 3 runs (159 to 160 atoms): 24 to 30 s each on one H100.", "the molecule O₂ in each method, in our DFT code (2 atoms): 53 s on one H200.", "r²SCAN force constants by finite differences, in our DFT code (160 atoms): 218 s on 8 vCPUs (AMD EPYC).", "single points in r²SCAN, HSE06, DD-PBE0, HISS, with the search for lower states, in our DFT code (160 atoms): 132 s on one H100.", "single points in HSE06, with the search for lower states, in our DFT code (160 atoms): 40 s on one H100."]}